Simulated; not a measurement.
{"formula": "Li2SiF6", "space_group": "P321", "property": "Bader charges", "method": {"name": "r²SCAN, with Bader's analysis of the density", "program": "our DFT code", "known_error": "In our tests on over 100 crystals, our DFT code's and VASP's mean charges of an element differed by 0.01 e in the median, and by about 0.3 e at most, in perchlorates, where our DFT code's match a calculation with all the electrons."}, "notes": ["A Bader charge is not an oxidation state: in a salt it's usually smaller, and in an alloy it also counts how the atoms share the space.", "Our own script averages the atoms' charges, and gives any maximum of the density on a bond between two like atoms of a non-metal or metalloid to those atoms.", "The remaining notes are on the crystal's structure and ground state.", "The gap of a halide in r²SCAN is typically 25 to 35% too narrow, by our tests."], "values": {"mean_charges_e": {"Li": 0.93, "Si": 3.42, "F": -0.88}, "mean_basin_volumes_Å3": {"Li": 3.0, "Si": 2.3, "F": 13.1}}, "structure": {"cell": {"a": 8.164, "c": 4.505}, "sites": [["Li", "3e", 0.3681, 0, 0], ["Li", "3f", 0.7028, 0, 0.5], ["Si", "1a", 0, 0, 0], ["Si", "2d", "1/3", "2/3", 0.5114], ["F", "6g", 0.0943, 0.197, 0.7869], ["F", "6g", 0.1372, 0.5823, 0.7261], ["F", "6g", 0.2261, 0.4697, 0.2972]], "relaxed_in": "r²SCAN", "starting_structure": "a calculated one from the Materials Project"}, "ground_state": {"method": "r²SCAN", "program": "our DFT code", "energy_above_hull_meV_per_atom": 0, "magnetic_order": "none"}, "run_times": {"this_property": ["Our DFT code, r²SCAN single point with Bader charges (27 atoms, 180 k-points): 61 s on 4 vCPUs (AMD EPYC)."]}}